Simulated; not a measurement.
{"property": "capture of carriers at a defect's level", "host": "zinc-blende ZnTe", "formula": "ZnTe", "space_group": "F-43m", "defect": "Ni on a site of Zn", "symbol": "Ni_Zn", "level": "(0/-1)", "series": ["Capture at the levels of Ni_Zn in zinc-blende ZnTe", "Capture at the (0/-1) level of Ni_Zn in zinc-blende ZnTe, alone and with a neighbouring defect", "Capture at the (0/-1) level of defects on a site of Zn in zinc-blende ZnTe", "Capture at the (0/-1) level of Ni on a cation's site, in several hosts"], "method": "Every value is calculated by DFT, and not measured, in our plane-wave PAW DFT code. Each is under its method's name: the screened hybrid HSE06; DD-r²SCAN, which is r²SCAN with a share of 1/ε∞ = 0.127 of unscreened exact exchange; the middle-range hybrid HISS; or plain r²SCAN, whose gap is too narrow. The cell has 216 sites, on r²SCAN's lattice, with one mean-value k-point and smooth cutoffs centred on 360 eV (HSE06 and HISS) and 540 eV (DD-r²SCAN and r²SCAN). The defect's runs and the band edges take large frozen cores for Te. Each charge's start came from a search of many sites, shapes and spins in r²SCAN and HSE06. HSE06 relaxed those starts. To find two states that a downhill path joins, one charge's structure is then given the other charge and relaxed. Each method relaxed both states at those spins, and followed each along the line through the minima, with closed shells kept unpolarised. Lower electronic states were searched for at both minima's structures, and not at the other points. The points take a looser SCF tolerance than the default, which moved a test's energy by under 0.2 meV. Where the carrier leaves its orbital on the defect, the difference of the two curves is extended as a straight line. Levels have Kumagai and Oba's correction (Phys. Rev. B 89, 195205), and count from that method's own band edges. The ions beyond the cell are added, as a second vibration that a point charge displaces, to the relaxation energies, Huang–Rhys factors, light, barriers and cross-sections. Cross-sections follow Alkauskas, Yan and Van de Walle (Phys. Rev. B 90, 075202), on each method's anharmonic curves. All take HSE06's electron–phonon coupling with the bands within 26 meV of the edge, uncorrected for the cell's charge, and a point charge's Sommerfeld factor at HSE06's harmonic mean mass. That analysis is by our own code. There is no spin–orbit coupling, dispersion term, vibrational entropy or narrowing of the gap by vibrations.", "lab_check": {"result": "This kind missed most of the marks that were set before it was compared with measurements. Only its levels passed. The figures are HSE06's, mostly for Si, Ge and GaN, and no gate oxide or silicon nitride was checked.", "levels": "Passed in HSE06 and DD-r²SCAN, and missed in the other two. 55 of 57 were found, and missed by 0.13 eV on average (10% of the gap), and by up to 0.67. DD-r²SCAN's missed by 0.13, HISS's by 0.18 and r²SCAN's by 0.28. Differences within a host missed by 0.14 eV, which is 90% of their mean size, though those over 0.2 eV had the right sign in 93% of pairs. The only three in oxides (Ga₂O₃ and ZnO) were all about 0.4 eV too shallow (34 to 71% of their depth). HSE06's gaps of GaN and AlN are 8% too narrow, and the other hybrids' 5 to 16% too wide. Oxides' gaps may be further off.", "relaxation_energies": "Missed. 20 were too large by 0.17 eV on average (53% of the measured mean), as an offset and not a factor, and the other hybrids' were larger still. In GaN about 0.07 eV of that comes from how the measured ones are defined. Changes within a host were good to 28%, and those over 0.1 eV had the right sign in 96% of pairs. Ten phonon energies were 37% too low, largely as they leave out the ions beyond the cell.", "light": "Missed. All 16 energies were too low, by 0.45 eV on average (17%; DD-r²SCAN's missed by 12% and HISS's by 11%) and by up to 1.3 in ZnO, though changes over 0.2 eV within a host all had the right sign. Ten widths in GaN were within 11% on average, but their order was unreliable.", "cross_sections": "Missed badly. 30 of 44 got a value. The 16 that release under three times their relaxation energy were off by a median factor of 10, and by up to 10⁵. The other 14 were off by a median factor of about 6,000, and by up to 10¹⁰ or more, nearly all too low, as were all 7 at attractive centres.", "barriers": "Missed. The cross-sections' own had a value for only 11, which missed by 0.02 eV on average, or as much as their size. Of the 16 classical barriers on the curves, 8 were under 0.1 eV, and the rest were 0.12 to 2.3 eV. So a high barrier or a small cross-section here doesn't show that the real capture is slow."}, "known_error": "A random sample, of 69 levels of 25 defects, was repeated in HSE06 in a cell about twice as large, at one k-point. In gaps over 2 eV the levels moved by 0.3% of the gap on average, the relaxation energies by 1.5% of their mean and the barriers by 5% of theirs. In narrower gaps those were 1.3%, 7% and 27%, the last mostly in a few cases. Cross-sections typically moved under twofold, but at worst by over 10⁵ (in Ge). By the later, fuller set of those repeats, about one in nine distances between the minima, and one in seven Huang–Rhys factors, moved by 10% or more. Searching 26 crossings in all coordinates changed their barriers by about 20% of their mean, and lowered 5 by over 0.1 eV. In a small cell, VASP's HSE06 repeated 172 sums of the two relaxation energies to 0.3% of their mean in the wider gaps, and to 0.5% in the narrower. In one more it ended in another electronic state, and was 55% higher. A barrier that rests on an extended curve is rough. Searching 47 defects again, with three times the random moves, found a state that was over 0.1 eV lower at 5 of their 154 stable charges (3%), all in oxides.", "definitions": "Q is the mass-weighted distance along the straight line from the higher charge's minimum (x = 0) to the lower's (x = 1). A charge's relaxation energy is its energy at the other's structure above its own minimum. Its phonon energy is from the cell's curvature along Q about that minimum, and its Huang–Rhys factor counts the phonons in its relaxation. A barrier on the curves is the least classical energy at which the two states meet, with the carrier at its band's edge. Tunnelling or a crossing off the line can make a real activation energy far lower, and a repulsive centre's field adds to it. Marcus's is (released − λ)²/4λ, for the mean relaxation energy λ, where the two are within twofold. A capture is inverted if it releases more than the final charge's relaxation energy. Light's energies are vertical ones, between the level and that band's edge. They're given where they lie in the gap and both charges keep the carrier on the defect, and don't show that it glows. A width is at half height, for a Gaussian. It takes one vibration along the line for all those in the cell, and so is narrower than they would give wherever soft and stiff ones both take part. A cross-section is for direct capture by many phonons alone, into one final structure, and is the coefficient over √(3kT/m), with the density-of-states mass. It leaves out capture through excited or hydrogen-like states, other vibrations, Auger capture and light, so a real one can be far larger. The carrier is taken to be in its band, though many oxides trap holes by themselves. A host's atom between the sites, with an empty site beside it, has sometimes just swung aside by about 1 Å, with its bonds whole. A small v is a vacancy.", "band_gap_eV": {"HSE06": 2.24, "DD-r²SCAN": 2.49, "HISS": 2.63, "r²SCAN": 1.8}, "level_above_valence_band_eV": {"HSE06": 1.01, "DD-r²SCAN": 1.26, "HISS": 1.06, "r²SCAN": 0.89}, "distance_between_the_minima_u½Å": {"HSE06": 2.88, "DD-r²SCAN": 2.83, "HISS": 2.64, "r²SCAN": 2.8}, "longest_move_of_an_atom_Å": {"HSE06": 0.12, "DD-r²SCAN": 0.12, "HISS": 0.1, "r²SCAN": 0.12}, "part_of_each_relaxation_energy_from_ions_beyond_the_cell_eV": 0.04, "states": [{"charge": 0, "net_spin_μB": 2, "structure_in_HSE06": "One Ni lies on a 4-fold site of Zn, with 4 Te at 2.60 to 2.61 Å.", "relaxation_energy_eV": {"HSE06": 0.16, "DD-r²SCAN": 0.17, "HISS": 0.17, "r²SCAN": 0.14}, "phonon_energy_meV": {"HSE06": 11, "DD-r²SCAN": 12, "HISS": 12, "r²SCAN": 11}, "Huang_Rhys_factor": {"HSE06": 13.0, "DD-r²SCAN": 13.0, "HISS": 12.0, "r²SCAN": 12.0}}, {"charge": -1, "net_spin_μB": 1, "structure_in_HSE06": "One Ni lies on a 4-fold site of Zn, with 4 Te at 2.57 to 2.62 Å.", "relaxation_energy_eV": {"HSE06": 0.16, "DD-r²SCAN": 0.16, "HISS": 0.16, "r²SCAN": 0.14}, "phonon_energy_meV": {"HSE06": 11, "DD-r²SCAN": 12, "HISS": 12, "r²SCAN": 11}, "Huang_Rhys_factor": {"HSE06": 12.0, "DD-r²SCAN": 12.0, "HISS": 12.0, "r²SCAN": 11.0}}], "electron_capture": {"reaction": "Ni_Zn(0) + e⁻ → Ni_Zn(-1)", "centre": "neutral", "energy_released_eV": {"HSE06": 1.24, "DD-r²SCAN": 1.23, "HISS": 1.57, "r²SCAN": 0.91}, "barrier_on_the_curves_eV": {"HSE06": "over 2.5", "DD-r²SCAN": "over 2.5", "HISS": "over 2.5"}, "Marcus's_barrier_eV": {"HSE06": 1.8, "DD-r²SCAN": 1.72, "HISS": "over 2.5", "r²SCAN": 1.01}, "emitted_light_eV": {"HSE06": 1.08, "DD-r²SCAN": 1.07, "HISS": 1.41, "r²SCAN": 0.76}, "its_width_at_0_K_eV": {"HSE06": 0.11, "DD-r²SCAN": 0.11, "HISS": 0.12, "r²SCAN": 0.11}, "absorbed_light_that_frees_the_carrier_eV": {"HSE06": 1.4, "DD-r²SCAN": 1.4, "HISS": 1.74, "r²SCAN": 1.05}, "doubts_on_the_cross_section": "In HSE06 the capture releases over three times its relaxation energy, where one vibration gives far too little, and other routes usually take over. The coupling is that of one of several orbitals of nearly the same energy, so the carrier's own may differ.", "direct_multiphonon_cross_section_at_300_K_cm²": {"HSE06": "under 1e-24", "DD-r²SCAN": "under 1e-24", "HISS": "under 1e-24", "r²SCAN": "under 1e-24"}, "in_HSE06": {"coupling_eV_per_u½Å": 0.0, "coupling_taken_at": "Ni_Zn(-1)", "Sommerfeld_factor_at_300_K": 1.0}}, "hole_capture": {"reaction": "Ni_Zn(-1) + h⁺ → Ni_Zn(0)", "centre": "attractive", "energy_released_eV": {"HSE06": 1.01, "DD-r²SCAN": 1.26, "HISS": 1.06, "r²SCAN": 0.89}, "barrier_rests_on_an_extended_curve_in": "HSE06, DD-r²SCAN, HISS and r²SCAN", "Marcus's_barrier_eV": {"HSE06": 1.11, "DD-r²SCAN": 1.8, "HISS": 1.21, "r²SCAN": 0.97}, "emitted_light_eV": {"HSE06": 0.84, "DD-r²SCAN": 1.09, "HISS": 0.89, "r²SCAN": 0.75}, "its_width_at_0_K_eV": {"HSE06": 0.12, "DD-r²SCAN": 0.12, "HISS": 0.12, "r²SCAN": 0.11}, "absorbed_light_that_frees_the_carrier_eV": {"HSE06": 1.16, "DD-r²SCAN": 1.42, "HISS": 1.22, "r²SCAN": 1.04}, "doubts_on_the_cross_section": "In HSE06 the capture releases over three times its relaxation energy, where one vibration gives far too little, and other routes usually take over. The coupling is that of one of several orbitals of nearly the same energy, so the carrier's own may differ. An attractive centre often captures much faster through its hydrogen-like states.", "direct_multiphonon_cross_section_at_300_K_cm²": {"HSE06": "under 1e-24", "DD-r²SCAN": "under 1e-24", "HISS": "under 1e-24", "r²SCAN": "under 1e-24"}, "in_HSE06": {"coupling_eV_per_u½Å": 0.0063, "coupling_taken_at": "Ni_Zn(0)", "Sommerfeld_factor_at_300_K": 7.5}}, "agreement_between_methods": {"the_level_lies": {"in the gap's lower half": "HSE06, HISS and r²SCAN", "in the gap's upper half": "DD-r²SCAN"}, "the_lower_barrier_on_the_curves_is": {"the hole's": "HSE06, DD-r²SCAN, HISS and r²SCAN"}, "the_electron's_capture_is": {"inverted": "HSE06, DD-r²SCAN, HISS and r²SCAN"}, "the_hole's_capture_is": {"inverted": "HSE06, DD-r²SCAN, HISS and r²SCAN"}, "range_of_λ_among_the_hybrids_as_percent_of_its_mean": 3}, "atoms_in_HSE06": {"orbital_that_takes_the_carrier": "By Löwdin's projections at x = 0.5 and one k-point, which can make like atoms differ, it has 75% on Ni1 (mostly d), 8% on Te4 (mostly p) and 7% on Te2 (mostly p), and 1% on the half of the atoms that is furthest from the defect.", "bonds_and_near_distances_that_change_most_Å_from_0_to_-1": ["Zn7–Te4 2.656 → 2.610", "Zn2–Te2 2.656 → 2.610", "Zn5–Te4 2.656 → 2.617", "Zn6–Te3 2.656 → 2.617", "Zn4–Te3 2.656 → 2.617", "Zn3–Te2 2.656 → 2.617"], "columns": "atom | place at x = 0, in Å from the defect's middle | move to x = 1, in Å | moments at x = 0 and 1, in μB | Bader charges likewise", "nearest_atoms": ["Ni1 | 0.00 0.00 0.00 | 0.12 -0.01 0.00 | 1.57 0.95 | 0.56 0.25", "Te1 | -1.50 1.50 -1.50 | 0.04 -0.07 0.07 | 0.03 0.01 | -0.66 -0.60", "Te2 | 1.56 1.39 1.56 | -0.01 0.04 0.02 | 0.08 0.01 | -0.61 -0.60", "Te3 | -1.39 -1.56 1.56 | -0.01 0.04 -0.04 | 0.08 0.02 | -0.61 -0.61", "Te4 | 1.56 -1.56 -1.39 | -0.01 -0.02 -0.04 | 0.08 0.01 | -0.61 -0.60", "Zn1 | 0.06 3.02 -3.02 | -0.04 -0.06 0.06 | 0.01 0.00 | 0.64 0.64", "Zn2 | 0.07 2.96 3.09 | 0.03 0.01 0.01 | 0.01 0.00 | 0.64 0.63", "Zn3 | 3.09 2.96 0.07 | -0.01 0.00 0.04 | 0.01 0.00 | 0.64 0.64", "Zn4 | -2.96 -0.07 3.09 | 0.02 -0.03 -0.02 | 0.01 0.00 | 0.64 0.64", "Zn5 | 3.09 -0.07 -2.96 | -0.01 -0.04 0.00 | 0.01 0.00 | 0.64 0.64", "Zn6 | -2.96 -3.09 0.07 | 0.02 0.02 0.03 | 0.01 0.00 | 0.64 0.64", "Zn7 | 0.07 -3.09 -2.96 | 0.03 -0.01 -0.01 | 0.01 0.00 | 0.64 0.63"]}, "curves_in_HSE06": {"columns": "x | Q in u½Å | the cell's energy in eV above its own minimum, of Ni_Zn(0) | of Ni_Zn(-1). Brackets mark a point that the curve leaves out, as one charge's electrons are changing their state there or before it, and a dash one that wasn't obtained.", "points": ["-4.62 | -13.30 | 2.586 | 3.497", "-3.36 | -9.67 | 1.392 | 2.163", "-2.19 | -6.30 | 0.597 | 1.184", "-1.05 | -3.03 | 0.139 | 0.502", "0.00 | 0.00 | 0.000 | 0.122", "0.25 | 0.72 | 0.008 | 0.069", "0.50 | 1.44 | 0.032 | 0.031", "0.75 | 2.16 | 0.072 | 0.008", "1.00 | 2.88 | 0.128 | 0.000", "2.06 | 5.93 | (0.432) | 0.145", "3.15 | 9.06 | – | 0.608", "4.23 | 12.19 | – | 1.406", "5.36 | 15.45 | – | 2.591"]}, "host_crystal": {"primitive_cell_Å": ["3.0570 -3.0570 0.0000", "-3.0570 0.0000 -3.0570", "3.0570 3.0570 0.0000"], "supercell_matrix": [[-3, -6, -3], [-3, 0, 3], [-3, 0, -3]], "nearest_image_Å": 18.3, "means_over_directions_in_r²SCAN": {"optical_permittivity": 7.84, "static_permittivity": 10.5, "mean_longitudinal_optical_phonon_meV": 25}, "masses_of_one_band_and_valley_in_HSE06": {"electron": {"density_of_states": 0.12, "harmonic_mean": 0.12}, "hole": {"density_of_states": 0.73, "harmonic_mean": 0.23}}}, "run_times": ["HSE06 relaxation and search for lower electronic states in our DFT code, 3 runs (216 atoms): 78 to 110 s each on one H100.", "HSE06 in our DFT code: both charges' relaxations, the points of both curves, and the searches for lower electronic states (216 atoms): 950 s on one H100.", "HSE06 relaxation of the perfect supercell, and band edges in the primitive cell, in our DFT code (216 atoms): 15 s on one H100.", "HSE06 electron–phonon couplings with the band edges in our DFT code (216 atoms): 650 s on one H100.", "DD-r²SCAN in our DFT code: both charges' relaxations, the points of both curves, and the searches for lower electronic states (216 atoms): 2,002 s on one H100.", "DD-r²SCAN relaxation of the perfect supercell, and band edges in the primitive cell, in our DFT code (216 atoms): 34 s on one H100.", "HISS in our DFT code: both charges' relaxations, the points of both curves, and the searches for lower electronic states (216 atoms): 1,085 s on one H100.", "HISS relaxation of the perfect supercell, and band edges in the primitive cell, in our DFT code (216 atoms): 24 s on one H100.", "r²SCAN in our DFT code: both charges' relaxations, the points of both curves, and the searches for lower electronic states (216 atoms): 8,942 s on 32 vCPUs (AMD EPYC 9755).", "r²SCAN relaxation of the perfect supercell, and band edges in the primitive cell, in our DFT code (216 atoms): 102 s on 32 vCPUs (AMD EPYC 9755)."]}